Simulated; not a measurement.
{"formula": "HfZn2", "space_group": "Fd-3m", "property": "sound speeds, the Debye temperature, and rough estimates of the thermal conductivity", "method": {"name": "Christoffel's equation for sound, starting from the crystal as relaxed in r²SCAN+rVV10", "program": "dft", "run_in": "r²SCAN+rVV10", "by_quantity": ["Debye temperature, longitudinal speed of sound, transverse speed of sound: r²SCAN+rVV10, from the elastic constants"], "in_general": "The elastic constants, from strained cells in the ground state's own method, give the speeds and the Debye temperature. Cahill's model gives the conductivity of a glass, and Slack's formula a rough one for the crystal, with no scattering calculated and the anharmonicity guessed from Poisson's ratio. In our test on 51 measured crystals, with r²SCAN's elastic constants, Slack's was typically off by a factor of 2.6, either way. The ground state's own program gives the stresses. Our own scripts fit the elastic constants to them, and apply the published formulas."}, "structure": {"origin_choice": 2, "cell": {"a": 7.257}, "sites": [["Hf", "8a", 0.125, 0.125, 0.125], ["Zn", "16d", 0.5, 0.5, 0.5]], "relaxed_in": "r²SCAN+rVV10", "starting_structure": "a measured one from the Crystallography Open Database"}, "values": {"longitudinal_sound_speed_of_a_polycrystal_in_km/s": 4.65, "shear_sound_speed_of_a_polycrystal_in_km/s": 2.72, "Debye_mean_of_the_sound_speeds_in_km/s": 3.02, "highest_sound_speed_in_any_direction_in_km/s": 4.7, "lowest_sound_speed_in_any_direction_in_km/s": 2.64, "acoustic_impedance_of_a_polycrystal_in_MRayl": 50.0, "Debye_temperature_from_the_elastic_constants_in_K": 357, "least_lattice_thermal_conductivity_at_300_K_by_Cahill's_model_in_W/(m_K)": 0.81, "lattice_thermal_conductivity_at_300_K_by_Slack's_formula_in_W/(m_K)": null}, "notes_on_the_results": {"notes": ["Sound, from the elastic constants by the DFT code's r²SCAN+rVV10: in a polycrystal 4.65 km/s lengthwise and 2.72 in shear, from a bulk modulus of 126 GPa, a shear modulus of 79.8 GPa and a density of 10.75 g/cm³. Its acoustic impedance is 50.0 MRayl.", "The three waves' speeds in km/s are 4.59, 2.78 and 2.78 along a. Over all directions they range from 2.64 to 4.70.", "Debye temperature: 357 K, from a mean speed of 3.02 km/s, which is over the single crystal's directions and weights the slowest waves most.", "Cahill's model gives 0.81 W/(m K) at 300 K for the conductivity that its lattice would have as a glass, which is roughly the least that it could have.", "In r²SCAN+rVV10 it is a metal, whose electrons carry and scatter heat, so Slack's estimate is left out."]}, "run_times": {"this_calculation": ["r²SCAN+rVV10 relaxation in a fixed cell for the elastic constants, 3 runs (6 atoms, 13×13×13 k-mesh, spin-polarised): from 21 s (1 step) to 2.0 min (3 steps) on 16 vCPUs, summing to 3.7 min."]}}